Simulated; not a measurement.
{"formula": "Cs2Po", "space_group": "Fm-3m", "property": "relaxed structure and formation energy", "method": {"name": "r²SCAN+rVV10", "program": "our DFT code", "known_error": "On compounds with a large volume per atom in our tests, it missed measured formation enthalpies by 0.06 eV per atom and volumes by 1.7% on average."}, "notes": ["A learned potential took the relaxation's first steps, and DFT finished it. No distortion of lower symmetry was looked for, except any that an order of spins or orbitals brings, so the crystal may be unstable against one.", "The values with spin–orbit coupling rest on a further run, with no atom moved. All the others leave it out. In our tests on six compounds, our DFT code and VASP differed by 0.01 eV per atom on average in the coupling's effect on the formation energy.", "The hull is built from a list of measured and predicted phases of these elements, in the same method. Most of those were relaxed by a learned potential and then loosely by DFT, which in a few left the potential's cell as it was.", "Without spin–orbit coupling, which lowers free atoms of Tl, Pb, Bi and Po, the cohesive energy is too high.", "The density takes Po's mass number as 209.", "Nearly all the compounds of Po from which the hull is built are copies of like elements' compounds, so a missing competing phase is likelier than usual.", "Polonium has no stable isotope, so this crystal is radioactive.", "Without spin–orbit coupling, the gap in r²SCAN+rVV10 of a compound of Pb, Bi or Po can be far wider than the real one, as it is in PbTe and Bi₂Te₃.", "With spin–orbit coupling a gap in r²SCAN+rVV10 is usually too narrow, so it needn't be nearer the real one than the gap without."], "values": {"formation_energy_eV_per_atom": -1.109, "energy_above_hull_meV_per_atom": 25, "cohesive_energy_eV_per_atom": 2.44, "band_gap_eV": 1.72, "gap_is_direct": false, "least_direct_gap_eV": 2.15, "density_g_per_cm3": 4.27, "volume_Å3_per_atom": 61.55, "magnetic_order": "none", "formation_energy_with_spin_orbit_eV_per_atom": -1.05, "band_gap_with_spin_orbit_eV": 1.21, "least_direct_gap_with_spin_orbit_eV": 1.67, "dimensions_of_bonding": 3, "is_polar": false, "nearest_neighbours_Å": {"Cs–Po": 3.91}, "neighbours": {"Cs": "4 Po at 3.91 Å and 6 Cs at 4.52 Å", "Po": "8 Cs at 3.91 Å [cube]"}, "lowest_mixture_of_other_formulas": [{"formula": "Cs5Po3", "space_group": "I4/m", "share_of_atoms": 0.533, "formation_energy_eV_per_atom": -1.105, "structure_is_by_analogy": true}, {"formula": "Cs5Po2", "space_group": "Ibam", "share_of_atoms": 0.467, "formation_energy_eV_per_atom": -0.89, "structure_is_by_analogy": true}], "energy_above_that_mixture_meV_per_atom": -105}, "structure": {"cell": {"a": 9.04}, "sites": [["Cs", "8c", 0.25, 0.25, 0.25], ["Po", "4a", 0, 0, 0]], "relaxed_in": "r²SCAN+rVV10", "before_relaxation": {"source": "a guess, made by putting other elements into another crystal's structure, with its cell estimated from like compounds, by learned potentials and a fit to DFT's volumes", "space_group": "Fm-3m", "cell": {"a": 9.082}, "sites": [["Cs", "8c", 0.25, 0.25, 0.25], ["Po", "4a", 0, 0, 0]]}}, "notes_on_the_results": {"notes": ["The formation energy is relative to bcc Cs and simple cubic Po.", "The crystal lies 25 meV per atom above another structure of this formula, one built by analogy with a form of Rb₂Te, in space group P6_3/mmc. That structure has a formation energy of −1.135 eV per atom and 49.9 Å³ per atom, and is listed with 6 atoms in its primitive cell. On its own mesh of k-points, that structure's gap is 1.8 eV in r²SCAN+rVV10.", "The relaxed crystal is itself among the listed phases, one built by analogy with a form of Cs₂Se.", "No moments survive from a start with parallel spins.", "The band gap is indirect, from X to Γ. The least direct gap lies at Γ."]}, "run_times": {"relaxation_and_ground_state": ["The learned potential PET-MAD, first guess at the structure, which DFT may not use (3 atoms): 9 s on 4 vCPUs (AMD EPYC).", "Our DFT code, r²SCAN+rVV10 single point, 2 runs (3 atoms): 5 s (3×3×3 k-mesh) and 17 s (4×4×4 k-mesh, spin-polarised) on 4 vCPUs (Intel Xeon).", "Our DFT code, r²SCAN+rVV10 relaxation, 2 runs (3 atoms): 17 s (4×4×4 k-mesh, 4 steps) and 21 s (6×6×6 k-mesh, 2 steps) on 4 vCPUs (Intel Xeon).", "Our DFT code, r²SCAN+rVV10 single point with band energies, 3 runs (3 atoms, 4×4×4 k-mesh): from 6 s (bands at 15 k-points) to 9 s (bands at 32 k-points) on 4 vCPUs (Intel Xeon), summing to 23 s.", "Our DFT code, r²SCAN+rVV10+SOC single point with band energies (3 atoms, 3×3×3 k-mesh, bands at 7 k-points): 20 s on 4 vCPUs (Intel Xeon).", "Our DFT code, r²SCAN+rVV10+SOC single point with band energies (3 atoms, 3×3×3 k-mesh, with a search for the band edges over many further k-points): 14 s on 16 vCPUs (Intel Xeon).", "Together these used 11 vCPU-minutes."]}}